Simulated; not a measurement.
{"formula": "LaPtBN", "space_group": "P4/nmm", "property": "electric field gradients and quadrupole couplings", "method": {"name": "r²SCAN", "program": "dft", "known_error": "In our tests on 74 crystals, 83 quadrupole couplings of various elements lay typically 10% from the measured ones, and within 25% four times in five, though small ones can be far off."}, "notes": ["The gradients are for atoms at rest. Vzz is the tensor's principal value of largest size. A coupling is the size of eQVzz/h, for the isotope's tabulated quadrupole moment Q (Stone, IAEA, INDC(NDS)-0833, 2021).", "Spin–orbit coupling is left out, which can move the gradients at and beside Pt. In our tests it moved some heavy elements' by next to nothing, and Bi's in Bi₂Se₃ by over half."], "caution": "Some of these results are doubtful; see the notes after them.", "values": {"sites": {"La": {"Vzz_1e21_V_per_m2": -8.62, "asymmetry": 0.0, "isotope": "139La", "quadrupole_coupling_size_MHz": 42.9, "highest_NQR_line_MHz": 9.2}, "Pt": {"Vzz_1e21_V_per_m2": null}, "B": {"Vzz_1e21_V_per_m2": -1.69, "asymmetry": 0.0, "Vzz_axis": "along c (towards a neighbouring N)", "isotope": "11B", "quadrupole_coupling_size_MHz": 1.66, "highest_NQR_line_MHz": 0.831}, "N": {"Vzz_1e21_V_per_m2": -1.48, "asymmetry": 0.0, "isotope": "14N", "quadrupole_coupling_size_MHz": 0.729, "highest_NQR_line_MHz": 0.547}}}, "structure": {"origin_choice": 2, "cell": {"a": 3.837, "c": 7.867}, "sites": [["La", "2c", 0.25, 0.25, 0.3339], ["Pt", "2a", 0.75, 0.25, 0], ["B", "2c", 0.25, 0.25, 0.837], ["N", "2c", 0.25, 0.25, 0.6542]], "relaxed_in": "r²SCAN", "starting_structure": "a calculated one from the Alexandria database"}, "ground_state": {"method": "r²SCAN", "program": "dft", "energy_above_hull_meV_per_atom": 78, "magnetic_order": "none"}, "notes_on_the_results": {"notes": ["In 10²¹ V/m², Vzz comes out as +13.4 (asymmetry 0.00) at Pt. That isn't given as a value, since it's what is left of large parts that cancel, on which our codes have disagreed.", "By Löwdin's projections, B's p orbital along the axis of Vzz holds 0.87 electrons, and the two across it 0.81 each on average. These counts move charge from anions to cations, so they compare only between sites with like neighbours, and to about 0.03 electron. In our tests an imbalance of under 0.2 electron followed the gradient poorly.", "At La and N, a coarser mesh of k-points may change the gradient by up to a quarter, or by 0.04 × 10²¹ V/m² where it is small."]}, "run_times": {"this_property": ["r²SCAN single point with electric field gradients (8 atoms, 3,388 k-points): 11 s on 16 vCPUs (AMD EPYC).", "r²SCAN single point with electric field gradients (8 atoms, 1,568 k-points): 14 s on 4 vCPUs (AMD EPYC).", "r²SCAN single point (8 atoms, 810 k-points): 11 s on 4 vCPUs (AMD EPYC).", "Together these used 4.6 vCPU-minutes."]}}